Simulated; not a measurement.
{"material": "Pm-3m RuAl(100) on Pm-3m BaMoO₃(100)", "family": "joints between two conductors", "design": {"substrate": "BaMoO3", "film": "RuAl", "fit": 1}, "method": "One abrupt interface between two stoichiometric slabs in vacuum, at 0 K, with the film strained to the substrate. Indices are on the axes of each space group's standard setting. Each crystal was relaxed beforehand in r²SCAN+rVV10 in VASP. The learned potential PET-MAD ranked its faces and endings, and with D3 chose the arrangement, and but for magnetic metals and some other magnets set the film's thinning and inner displacements and each slab's far face, which DFT holds as they are. r²SCAN+rVV10 in our DFT code (PAW, 480 eV, dipole correction) relaxed up to 6 Å on each side of the interface, and the same atoms of each slab alone, for up to three pairs of endings. The values are those of the pair with the highest work of separation less the cost of its two cuts, which is the potential's less what the bare slabs gain in DFT.", "check_against_measurements": {"summary": "The works were compared with published values for 30 pairs. The 6 pairs of solid elements, whose values rest on estimated surface energies, were 0.27 J/m² off (root mean square), but the 24 of a metal on a carbide, nitride or boride, mostly measured as liquid drops and then raised by 28% (the median by which the solid metals' calculated surface energies exceed their liquids' measured surface tensions), were 1.3 J/m² too high on average, and their differences hardly beat predicting none (1.15 against 1.26 J/m²). The work functions of 41 faces, nearly all of elements, were 0.31 eV off, and 0.11 eV too low on average. Works between other compounds, and the distance, are unchecked. About a fifth of the library was added after this comparison: most of its magnets, ordered alloys and semimetals, every crystal of over 24 atoms, and those with Pr, Nd or a noble gas.", "properties": {"work of separation": {"bar": "missed, with an error in a change of 1.18 J/m², against a bar of 0.45 and 1.44 for predicting no change", "least_change_taken_as_resolved": "1.45 J/m²"}, "contact potential": {"bar": "missed, with an error in a change of 0.41 eV, against a bar of 0.30 and 0.82 for predicting no change", "least_change_taken_as_resolved": "0.45 eV"}}}, "warnings": ["Nothing tests how far the two crystals would react in time, or whether this interface could be grown. Other faces, endings or oxygen contents can give very different values."], "substrate": {"formula": "BaMoO3", "space_group": "Pm-3m", "lattice_lengths_A": [4.03, 4.03, 4.03], "face": "(100)", "cells_in_the_ending": 1, "outer_planes_before_relaxing": "MoO₂, BaO at 2.0 Å", "on_the_relaxed_bare_face": "each element's outermost atom lies at a depth of 0.0 Å for O, 0.1 Å for Mo and 1.9 Å for Ba", "bare_work_function_eV": 3.26}, "film": {"formula": "RuAl", "space_group": "Pm-3m", "lattice_lengths_A": [2.979, 2.979, 2.979], "face": "(100)", "cells_in_the_ending": 1, "outer_planes_before_relaxing": "Ru, Al at 1.5 Å, Ru at 3.0 Å", "on_the_relaxed_bare_face": "each element's outermost atom lies at a depth of 0.0 Å for Ru and 1.4 Å for Al", "note": "The lattice lengths are the unstrained crystal's, and the bare levels the strained film's.", "bare_work_function_eV": 4.3}, "fit": "9 cells of RuAl(100) on 5 of BaMoO₃(100), with [001] along [012], in 81.2 Å² and 147 atoms; the film is strained by +0.8% and +0.8% in the plane and −0.6% along its normal", "values": {"work_of_separation_J_per_m2": 3.45, "shortest_distance_across_A": 2.08, "contact_potential_eV": 1.04}, "standard_errors": {}, "definitions": {"work_of_separation_J_per_m2": "The energy to part the interface into two relaxed slabs, with the film still strained.", "shortest_distance_across_A": "The shortest distance between an atom of the substrate and one of the film.", "contact_potential_eV": "The film's work function less the substrate's, on the bare faces that join."}, "search": ["the learned potential PET-MAD, with D3's dispersion, relaxed 32 placings of 4 pairs of endings, and has a work of separation of 3.47 J/m² for this one", "BaMoO₃ ends, before relaxing and in one cell of its face, in MoO₂, BaO at 2.0 Å", "RuAl ends, before relaxing and in one cell of its face, in Ru, Al at 1.5 Å, Ru at 3.0 Å"], "other_endings": [], "bonding": "shortest distance across 2.08 Å (Ru–O, the film's atom first); contacts within 1.17 times their covalent radii and 0.7 Å of both atoms' shortest: Ru–O 9.9 per nm² at 2.08–2.20 Å, Ru–Mo 11.1 per nm² at 2.15–2.70 Å", "structure": {"cell_A": [[4.03, 8.06, 0.0], [-8.06, 4.03, 0.0], [0.0, 0.0, 35.84]], "symbols": "Ba O Mo O O Ba O Mo O O Ba O Mo O O Ba O Mo O O Ba O Mo O O Ba O Mo O O Ba O Mo O O Ba O Mo O O Ba O Mo O O Ba O Mo O O Ba O Mo O O Ba O Mo O O Ba O Mo O O Ba O Mo O O Ba O Mo O O Al Ru Al Ru Al Ru Al Ru Al Ru Al Ru Al Ru Al Ru Al Ru Al Ru Al Ru Al Ru Al Ru Al Ru Al Ru Al Ru Al Ru Al Ru Al Ru Al Ru Al Ru Al Ru Al Ru Al Ru Al Ru Al Ru Al Ru Al Ru Al Ru Al Ru Al Ru Al Ru Al Ru Al Ru Al Ru Al Ru", "substrate_atoms": 75, "positions_from_the_learned_potential_A": [[-4.03, 4.03, 6.89], [-2.01, 6.04, 6.81], [-2.02, 6.04, 8.82], [-4.03, 6.04, 8.8], [-2.01, 4.03, 8.8], [-4.03, 4.03, 10.85], [-2.01, 6.05, 10.85], [-2.02, 6.05, 12.86], [-4.03, 6.05, 12.88], [-2.01, 4.04, 12.83], [-3.96, 4.07, 14.93], [-1.99, 6.04, 14.95], [-1.97, 6.14, 17.07], [-4.01, 6.06, 16.81], [-1.84, 4.04, 16.94], [-4.03, 8.06, 6.89], [-2.01, 10.07, 6.81], [-2.02, 10.07, 8.82], [-4.03, 10.07, 8.8], [-2.01, 8.06, 8.8], [-4.03, 8.06, 10.85], [-2.01, 10.08, 10.85], [-2.03, 10.08, 12.85], [-4.04, 10.07, 12.83], [-2.03, 8.06, 12.85], [-4.08, 8.05, 14.96], [-2.08, 10.08, 14.84], [-1.96, 10.09, 16.91], [-4.04, 10.17, 16.91], [-2.1, 8.1, 16.81], [-4.03, 12.09, 6.89], [-6.04, 6.04, 6.81], [-6.05, 6.04, 8.82], [0.0, 2.01, 8.8], [-6.04, 4.03, 8.8], [4.03, 8.06, 10.85], [-6.04, 6.05, 10.85], [-6.04, 6.04, 12.87], [0.01, 2.02, 12.84], [-6.04, 4.03, 12.85], [-8.05, 4.02, 14.9], [-6.07, 6.02, 14.95], [-6.03, 5.96, 17.08], [-0.02, 1.76, 16.92], [-5.85, 4.0, 16.85], [0.0, 4.03, 6.89], [2.02, 6.04, 6.81], [2.01, 6.04, 8.82], [0.0, 6.04, 8.8], [-6.04, 8.06, 8.8], [-0.0, 4.03, 10.85], [2.02, 6.05, 10.85], [2.01, 6.03, 12.85], [-0.0, 6.03, 12.85], [-6.04, 8.05, 12.85], [-0.02, 4.0, 14.97], [2.02, 5.99, 14.86], [1.95, 6.1, 16.92], [-0.0, 6.28, 16.85], [1.88, 4.03, 16.86], [0.0, 8.06, 6.89], [-2.01, 2.01, 6.81], [-2.02, 2.01, 8.82], [0.0, 10.07, 8.8], [2.02, 8.06, 8.8], [-0.0, 8.06, 10.85], [-2.01, 2.02, 10.85], [-2.01, 2.03, 12.84], [-4.03, 2.03, 12.84], [2.02, 8.06, 12.85], [-0.03, 8.06, 14.82], [-1.96, 2.1, 14.79], [-2.07, 1.9, 16.97], [-0.0, 10.01, 16.58], [1.98, 8.05, 16.59], [0.94, 5.43, 29.03], [-1.08, 4.75, 27.79], [0.94, 5.43, 26.23], [-1.08, 4.76, 24.79], [0.94, 5.44, 23.33], [-1.1, 4.74, 21.87], [0.91, 5.44, 20.44], [-1.28, 4.62, 18.91], [2.28, 8.12, 29.03], [0.27, 7.44, 27.79], [2.28, 8.11, 26.23], [0.27, 7.44, 24.79], [2.28, 8.1, 23.32], [0.27, 7.45, 21.83], [2.29, 8.03, 20.36], [0.25, 7.11, 18.81], [-0.4, 2.74, 29.03], [-2.42, 2.07, 27.79], [-0.4, 2.74, 26.23], [-2.42, 2.07, 24.79], [-0.39, 2.74, 23.34], [-2.42, 2.06, 21.85], [-0.28, 2.78, 20.46], [-2.36, 2.09, 19.13], [-4.43, 8.12, 29.03], [1.61, 3.41, 27.79], [-4.43, 8.11, 26.23], [1.61, 3.41, 24.79], [-4.42, 8.13, 23.33], [1.64, 3.45, 21.87], [-4.4, 8.1, 20.37], [1.67, 3.59, 18.87], [-3.09, 10.8, 29.03], [2.95, 6.1, 27.79], [-3.09, 10.8, 26.23], [2.95, 6.1, 24.79], [-3.09, 10.79, 23.32], [2.97, 6.1, 21.82], [-3.02, 10.86, 20.43], [-4.88, 10.17, 18.9], [-5.78, 5.43, 29.03], [0.27, 0.72, 27.79], [-5.78, 5.43, 26.23], [0.27, 0.73, 24.79], [-5.78, 5.42, 23.33], [0.26, 0.73, 21.86], [-5.82, 5.49, 20.41], [0.28, 0.99, 18.88], [-1.75, 6.77, 29.03], [-3.76, 6.1, 27.79], [-1.75, 6.77, 26.23], [-3.76, 6.1, 24.79], [-1.75, 6.78, 23.32], [-3.78, 6.12, 21.85], [-1.74, 6.68, 20.39], [-3.85, 6.09, 18.85], [-0.4, 9.46, 29.03], [-2.42, 8.78, 27.79], [-0.4, 9.46, 26.23], [-2.42, 8.79, 24.79], [-0.42, 9.45, 23.32], [-2.41, 8.78, 21.81], [-0.45, 9.4, 20.33], [-2.3, 8.67, 18.86], [-3.09, 4.09, 29.03], [-5.11, 3.41, 27.79], [-3.09, 4.08, 26.23], [-5.11, 3.41, 24.79], [-3.1, 4.09, 23.33], [-5.1, 3.41, 21.84], [-3.21, 4.16, 20.41], [-5.3, 3.48, 18.85]], "relaxed_positions_A": [[-4.03, 4.03, 6.89], [-2.01, 6.04, 6.81], [-2.02, 6.04, 8.82], [-4.03, 6.04, 8.8], [-2.01, 4.03, 8.8], [-4.03, 4.03, 10.85], [-2.01, 6.05, 10.85], [-2.02, 6.04, 12.84], [-4.04, 6.05, 12.86], [-2.02, 4.04, 12.81], [-3.97, 4.07, 14.94], [-2.0, 6.03, 14.89], [-2.0, 6.12, 17.06], [-4.02, 6.09, 16.78], [-1.9, 4.06, 16.95], [-4.03, 8.06, 6.89], [-2.01, 10.07, 6.81], [-2.02, 10.07, 8.82], [-4.03, 10.07, 8.8], [-2.01, 8.06, 8.8], [-4.03, 8.06, 10.85], [-2.01, 10.08, 10.85], [-2.03, 10.08, 12.83], [-4.04, 10.08, 12.82], [-2.03, 8.06, 12.84], [-4.08, 8.07, 14.97], [-2.08, 10.09, 14.82], [-1.97, 10.09, 16.94], [-4.06, 10.18, 16.89], [-2.11, 8.1, 16.81], [-4.03, 12.09, 6.89], [-6.04, 6.04, 6.81], [-6.05, 6.04, 8.82], [0.0, 2.01, 8.8], [-6.04, 4.03, 8.8], [4.03, 8.06, 10.85], [-6.04, 6.05, 10.85], [-6.05, 6.05, 12.85], [0.01, 2.02, 12.82], [-6.04, 4.04, 12.84], [-8.04, 4.04, 14.92], [-6.08, 6.04, 14.9], [-6.04, 5.98, 17.07], [0.01, 1.8, 16.94], [-5.84, 4.02, 16.86], [0.0, 4.03, 6.89], [2.02, 6.04, 6.81], [2.01, 6.04, 8.82], [0.0, 6.04, 8.8], [-6.04, 8.06, 8.8], [-0.0, 4.03, 10.85], [2.02, 6.05, 10.85], [2.01, 6.04, 12.84], [-0.0, 6.04, 12.83], [-6.05, 8.05, 12.84], [-0.02, 4.01, 14.99], [2.02, 6.0, 14.83], [1.96, 6.13, 16.94], [-0.02, 6.27, 16.83], [1.88, 4.04, 16.87], [0.0, 8.06, 6.89], [-2.01, 2.01, 6.81], [-2.02, 2.01, 8.82], [0.0, 10.07, 8.8], [2.02, 8.06, 8.8], [-0.0, 8.06, 10.85], [-2.01, 2.02, 10.85], [-2.01, 2.03, 12.84], [-4.03, 2.03, 12.83], [2.02, 8.07, 12.84], [-0.04, 8.07, 14.84], [-1.95, 2.12, 14.78], [-2.11, 1.92, 16.99], [-0.0, 10.02, 16.57], [1.98, 8.07, 16.56], [0.95, 5.4, 29.06], [-1.06, 4.72, 27.82], [0.95, 5.4, 26.26], [-1.06, 4.72, 24.82], [0.94, 5.41, 23.35], [-1.1, 4.69, 21.88], [0.88, 5.39, 20.48], [-1.26, 4.59, 18.93], [2.3, 8.08, 29.06], [0.28, 7.41, 27.82], [2.3, 8.08, 26.26], [0.28, 7.41, 24.82], [2.29, 8.06, 23.33], [0.28, 7.41, 21.83], [2.31, 7.97, 20.38], [0.29, 7.04, 18.81], [-0.39, 2.71, 29.06], [-2.41, 2.04, 27.82], [-0.39, 2.71, 26.26], [-2.41, 2.04, 24.82], [-0.37, 2.71, 23.35], [-2.4, 2.04, 21.82], [-0.21, 2.76, 20.47], [-2.3, 2.06, 19.12], [-4.42, 8.08, 29.06], [1.62, 3.38, 27.82], [-4.42, 8.08, 26.26], [1.62, 3.38, 24.82], [-4.38, 8.1, 23.36], [1.67, 3.41, 21.9], [-4.36, 8.05, 20.39], [1.71, 3.56, 18.92], [-3.08, 10.77, 29.06], [2.97, 6.07, 27.82], [-3.08, 10.77, 26.26], [2.97, 6.07, 24.82], [-3.08, 10.76, 23.33], [2.98, 6.04, 21.82], [-3.02, 10.84, 20.45], [-4.9, 10.13, 18.92], [-5.76, 5.4, 29.06], [0.28, 0.69, 27.82], [-5.76, 5.4, 26.26], [0.28, 0.69, 24.82], [-5.76, 5.37, 23.35], [0.27, 0.7, 21.87], [-5.81, 5.45, 20.44], [0.3, 0.94, 18.89], [-1.73, 6.74, 29.06], [-3.75, 6.07, 27.82], [-1.73, 6.74, 26.26], [-3.75, 6.07, 24.82], [-1.73, 6.75, 23.33], [-3.76, 6.08, 21.87], [-1.75, 6.65, 20.41], [-3.84, 6.07, 18.86], [-0.39, 9.43, 29.06], [-2.41, 8.75, 27.82], [-0.39, 9.42, 26.26], [-2.41, 8.75, 24.82], [-0.4, 9.41, 23.33], [-2.39, 8.75, 21.81], [-0.42, 9.35, 20.33], [-2.27, 8.67, 18.87], [-3.08, 4.05, 29.06], [-5.09, 3.38, 27.82], [-3.08, 4.05, 26.26], [-5.09, 3.38, 24.82], [-3.1, 4.06, 23.35], [-5.08, 3.36, 21.84], [-3.21, 4.16, 20.4], [-5.3, 3.44, 18.86]], "largest_force_eV_per_A": 0.063}, "run_times": ["structure search with the learned potential PET-MAD and D3 (147 atoms): 205 s on 16 vCPUs (Intel Xeon).", "r²SCAN+rVV10 relaxation of a slab in our DFT code, 2 runs (75 to 147 atoms): 269 to 1,107 s each on 16 vCPUs (AMD EPYC, Intel Xeon).", "r²SCAN+rVV10 single point of a slab in our DFT code, 2 runs (75 to 147 atoms): 138 to 1,289 s each on 16 vCPUs (AMD EPYC, Intel Xeon).", "r²SCAN+rVV10 relaxation of a slab in our DFT code (72 atoms): 277 s on 16 vCPUs (Intel Xeon).", "r²SCAN+rVV10 single point of a slab in our DFT code (72 atoms): 91 s on 16 vCPUs (Intel Xeon)."]}